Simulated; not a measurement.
{"formula": "Hf3O3N2", "space_group": "Cm", "property": "point defect", "of": {"defect": "N vacancy", "site": ["N", "2a", 0.1591, 0, 0.5114]}, "method": {"name": "r²SCAN supercell at one k-point, searched from several starting structures in PBEsol, corrected for its size, and set against HSE06's band edges", "program": "VASP 6.6.1, with our DFT code for the band edges and the permittivity, and pydefect 0.10.1 for the correction", "known_error": "Seven anion vacancies' levels were 0.6 eV from measured ones on average; formation energies were 0.5 eV off for Schottky and Frenkel pairs, nearly all in halides, and a like calculation of neutral oxygen vacancies was 0.8 eV off."}, "notes": ["The remaining notes are on the crystal's structure and ground state.", "The gap in r²SCAN is typically 20 to 30% too narrow, by our tests."], "caution": "Some of these results are doubtful; see the notes after them.", "structure": {"cell": {"a": 10.465, "b": 4.037, "c": 10.541, "beta": 90.37}, "sites": [["Hf", "2a", 0, 0, 0], ["Hf", "2a", 0.0023, 0, 0.378], ["Hf", "2a", 0.0527, 0, 0.6809], ["Hf", "2a", 0.6686, 0, 0.1891], ["Hf", "2a", 0.7135, 0, 0.5004], ["Hf", "2a", 0.7164, 0, 0.8716], ["O", "2a", 0.1076, 0, 0.1846], ["O", "2a", 0.1689, 0, 0.866], ["O", "2a", 0.8147, 0, 0.3211], ["O", "2a", 0.8191, 0, 0.0563], ["O", "2a", 0.9043, 0, 0.5531], ["O", "2a", 0.9083, 0, 0.8248], ["N", "2a", 0.1591, 0, 0.5114], ["N", "2a", 0.5565, 0, 0.3553], ["N", "2a", 0.5621, 0, 0.0102], ["N", "2a", 0.6225, 0, 0.6931]], "relaxed_in": "r²SCAN", "starting_structure": "a calculated one from the Alexandria database"}, "values": {"host_band_gap_eV": 4.43, "stable_charges": [3, 2, 1, 0, -1, -2], "further_charges_may_be_stable": true, "transition_levels": [{"charges": "+3/+2", "above_valence_band_eV": 1.59, "below_conduction_band_eV": 2.83}, {"charges": "+2/+1", "above_valence_band_eV": 2.12, "below_conduction_band_eV": 2.31}, {"charges": "+1/0", "above_valence_band_eV": 3.85, "below_conduction_band_eV": 0.57}, {"charges": "0/-1", "above_valence_band_eV": 3.9, "below_conduction_band_eV": 0.53}, {"charges": "-1/-2", "above_valence_band_eV": 4.21, "below_conduction_band_eV": 0.22}], "formation_energy_with_fermi_level_at_valence_band_top_eV": {"+3": -4.32, "+2": -2.73, "+1": -0.61, "0": 3.25, "-1": 7.14, "-2": 11.35, "-3": 15.91}, "formation_energy_with_fermi_level_in_mid_gap_eV": 1.61, "growth_for_these_energies": {"favours_the_defect": "most", "chemical_potentials_from_elements_at_0_K_eV": {"N": -1.79}, "in_equilibrium_with": ["solid HfO₂ from the Materials Project", "solid HfN from OQMD"]}, "opposite_growth": {"chemical_potentials_from_elements_at_0_K_eV": {"N": -1.03}, "in_equilibrium_with": ["N₂ gas at 1000 K and 1 bar"], "adds_to_formation_energy_eV": 0.76}, "unpaired_electrons": {"+3": 0, "+2": 1, "+1": 0, "0": 1, "-1": 2, "-2": 1}, "capture_of_a_carrier": {"charge_before": 2, "captures": "electron", "zero_phonon_line_eV": 2.31, "relaxation_energy_eV": 0.68, "mean_phonon_energy_meV": 56, "huang_rhys_factor": 12.2, "classical_barrier_to_nonradiative_capture_eV": 0.97, "emission_peak_if_radiative_eV": 1.62, "emission_width_at_300_K_eV": 0.52}}, "ground_state": {"method": "r²SCAN", "program": "our DFT code", "energy_above_hull_meV_per_atom": 20, "magnetic_order": "none"}, "notes_on_the_results": {"notes": ["Charges from +3 to −3 were calculated, in a supercell of 80 atoms whose images lie 10.5 Å apart. There, at one mean-value k-point, away from Γ, VASP relaxed 16 defect structures with PBEsol, and then, with r²SCAN, the best at each charge that the defect held. A relaxation stops, often at its first step in the second functional, once it is predicted to gain under 4 meV more in the first or 8 meV in the second, and that gain is counted. One that runs out of steps may have up to 50 meV left. The size correction (after Kumagai and Oba) uses a static permittivity of 12 to 22 by axis. Of three sites it is on the one that is lowest at a charge of +3, by 0.57 and 1.31 eV in PBEsol. Its other charges were started only there, and on another site its levels may differ. Of the four sites that N has, only three were calculated.", "Aligned by the mean electrostatic potential, HSE06's valence-band top lies 0.47 eV below r²SCAN's, and its conduction-band bottom 0.34 eV above r²SCAN's, whose gap is 3.62 eV with the supercell's settings. These values leave out spin–orbit coupling, which narrows the ground state's gap by 0.03 eV. Unless it is said below, a deep level stays put while those edges move, so its depth changes by that edge's shift.", "At a charge of +3, its 4 nearest Hf (at first 2.10 to 2.15 Å away) move about 0.2 Å outwards. At a charge of +2, with one unpaired electron and 60% of the atoms' spin on four Hf, its 4 nearest Hf (at first 2.10 to 2.15 Å away) move about 0.15 Å outwards. At a charge of +1, its 4 nearest Hf (at first 2.10 to 2.15 Å away) move about 0.05 Å outwards. At a charge of 0, with one unpaired electron and 54% of the atoms' spin on three Hf, its 4 nearest Hf (at first 2.10 to 2.15 Å away) move by under 0.05 Å on average. At a charge of −1, with two unpaired electrons and 36% of the atoms' spin on one Hf, its 4 nearest Hf (at first 2.10 to 2.15 Å away) move about 0.05 Å inwards.", "These energies put the crystal 1 meV per atom above its competing phases of other formulas, which is within the functional's error, so it is taken as level with them, which narrows the chemical potentials' range or fixes them.", "At a charge of +2 the defect can capture an electron from the conduction-band bottom, which frees 2.31 eV. The atoms then move, by 2.2 amu^½ Å in mass-weighted distance, and give 0.68 eV to phonons, so the emission peaks at 1.62 eV. Of that relaxation, 0.25 eV is the correction for the cell's size, mostly for the ions' polarisation beyond it. The motion and its forces are only those within the cell. By the forces that set off that motion, the phonons' mean energy is 56 meV, and so the Huang–Rhys factor is 12. That makes the band 0.46 eV wide at half its height in the cold, and 0.52 eV at 300 K. The two states' parabolas cross 0.97 eV up, which is the classical barrier to capture without light. Any error in HSE06's gap passes into these energies. Stiff modes rule the phonons' mean energy, so the Huang–Rhys factor is a lower bound. In our tests in GaN, this method's emission peaks were 0.15 to 0.9 eV too low.", "That near the conduction-band bottom, and at so high a charge, (−1/−2) may not lie in the gap at all, given the error of the correction for the cell's size.", "With the Fermi level at the valence-band top, O on N's site and a distant vacancy of O together cost 0.9 eV less, so there this vacancy may turn into such a pair.", "N₂ and O₂ are taken as no richer than at 1000 K and 1 bar, and all else is at 0 K. With the Fermi level less than 1.44 eV above the valence-band top its energy is below zero, so it would form until it had pushed the Fermi level back.", "At a charge of −3, where it isn't stable, the last carriers may be the band's own, which only so small a cell holds near the defect. The level (−1/−2) lies inside r²SCAN's own conduction band, and would leave the gap if it moved with that edge to HSE06's. The charge 0 is stable by only 0.02 eV, which is within this method's error, so it may not be stable at all. Its structure at a charge of −2 isn't described here, and may differ by bonds that are broken or made. Each charge's spin was chosen in PBEsol, at a k-point that splits degenerate levels, so a higher one may be the true one. HSE06 often makes so wide a gap too narrow, by a few tenths of an eV or, in the widest, by over 2 eV, so levels may lie further from one edge or both than is given, and one just inside the true gap may be missed. The edges' error also passes into the formation energies of charged states, and of those with a shallow or localised carrier.", "The remaining notes are on the crystal's structure and ground state.", "The crystal lies 20 meV per atom above another structure of this formula, one from our own calculations in space group Cmc2_1."]}, "run_times": {"this_property": ["Our DFT code, r²SCAN single point (16 atoms, 48 k-points): 20 s on 4 vCPUs (AMD EPYC).", "Our DFT code, HSE06 single point with band energies (16 atoms, 24 k-points, bands at 3 k-points): 87 s on 16 vCPUs (AMD EPYC).", "Our DFT code, r²SCAN single point with band energies (16 atoms, 98 k-points, bands at 4 k-points): 25 s on 4 vCPUs (AMD EPYC).", "Our DFT code, r²SCAN DFPT Γ-point phonons, permittivity and Born charges with their ground state (16 atoms, 48 k-points, further k-points of its own for the field's response): 89 s on 16 vCPUs (AMD EPYC).", "pydefect, finite-size charge corrections, 22 runs: 2 to 3 s each on 4 vCPUs (AMD EPYC), summing to 52 s.", "Its runs, timed or not, include those on the perfect crystal, and any on an element, but not those behind its hull of competing phases."]}}